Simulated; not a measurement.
{"series": "XPS lines: the vacancy at site 71 in a stack of amorphous HfO₂ on amorphous SiO₂, and in stacks of the same bonding, by the share of Zr among Hf and Zr", "what_changes": "the share of Zr among Hf and Zr. The atom with the hole differs too, as each member says", "about": "These values are gathered from the members' own records, and the series may have further members that aren't given here. A pair of members is compared in the methods that have both. The methods disagree on it if two put it in opposite orders, each by more than any stated margin, and it's otherwise too close to tell if one is within that margin. Signs are counted likewise. A percentage is null where the mean size is within the margin. Agreement between methods doesn't show that they're right.", "quantities": [{"quantity": "the change that the defect makes in an atom's O 1s binding energy, in eV, with the defect in charge +2", "methods_and_checks": [{"for": ["0%: a vacancy of O (built at O71), 0.3 Å into the amorphous HfO₂ from interface 1: O209, 1.5 Å from the defect's centre, with bonds to two Si and one Hf"], "about": "XPS binding energies by ΔSCF in VASP 6.6.1, with plane waves to 420 eV and PAW potentials, in the screened hybrid HSE06, the meta-GGA r²SCAN and the GGA PBEsol, each self-consistent. A binding energy is the total energy with one core electron taken from one atom, less the ground state's, with the atoms held. The valence electrons relax about the hole. The hole is spherical and has no spin, and the other core electrons are frozen, so there are no multiplets, spin–orbit splittings, satellites or widths. The structures were relaxed beforehand in our DFT code's HSE06. The runs have the one k-point (¼, ¼, ¼). The electron leaves the cell, and the hole's periodic images are removed by this study's own solution of Komsa and Pasquarello's model, with the layers' calculated optical permittivities. That leaves a lone hole at its nearest interface, with the thick layer on each side going on for ever, and with any layer of under 8.5 Å between them as it is. No layer has free carriers. The defect has the lowest form that a search found near its site, from starts that were built by rule or proposed by learned potentials. It's named as it was built, and its bonds show what it became. Only a few of the added and near atoms have a hole. Most near ones were picked for a bond to an added atom or for the largest change of their potential in our DFT code, so they aren't typical. Each charge has the spin that a search for lower electronic states found in our DFT code, and keeps it with the hole. Of the charges that stayed at the defect, those given are up to three that HSE06 has lowest as the Fermi level crosses the gap of amorphous HfO₂, with the one at its top, and the neutral one of a bare O vacancy. None under −4 was tried, and those over +4 only for some impurities and added protons. The defect's own images are removed by that model too, with static permittivities, and its cell is lined up with the clean stack at the far atoms. Each binding energy is calculated as a difference from the same line in a gas, and put on an absolute scale by the measured O 1s at 539.9 eV in H₂O (as given in Huang, J. Chem. Theory Comput., 20, 7990, 2024). A shift uses no measured value. The valence edge of amorphous HfO₂ is its bulk's, at the layer's middle in the clean stack, in each functional's own bands, and a crystal's includes spin–orbit coupling. Its distance from this cell's last filled level is our DFT code's, with r²SCAN's for PBEsol. A measurement from the Fermi level is higher by that level's height over the edge. Against measurements, this study's HSE06 values (r²SCAN's at metals) were off on average by 0.32 eV (28.4%) in 55 shifts of atoms at interfaces or defects (with the right sign in 50 of the 51 of 0.3 eV or more), 0.33 eV (12.1%) in 16 shifts between layers (with the right sign in 16 of the 16 of 0.3 eV or more) and 0.42 eV (42% of a typical shift of 1 eV) in 38 lines counted from another element's or from a metal's Fermi level. Our marks are 25% with nine right signs in ten for each of the first two groups, and 0.5 eV for the third. By those, the first misses. Without GeO₂'s values, whose miss led us to change Ge's PAW file, the first group was 0.29 eV (26.6%) off, and the first misses. 49 more measured values have no calculated one. A measured peak's assignment to a bonding is itself often inferred, and some were measured on another shell, as Ga's and Ge's 3d. Of the shifts in the first two groups, O's 12 were 0.50 eV (32.1%) off. As a test of the frozen core, HSE06's shifts between gas molecules were set against all-electron ΔSCF in PySCF: O 1s was, on average over 15 shifts, 0.02 eV (1%) off. Each value is one atom's, in one small model, and atoms of one bonding differ by a few tenths of an eV in a glass. The core is frozen but for the hole."}, {"for": ["100%: a vacancy of O (built at O71), 0.3 Å into the amorphous ZrO₂ from interface 1: O209, 1.5 Å from the defect's centre, with bonds to two Si and one Zr"], "about": "XPS binding energies by ΔSCF in VASP 6.6.1, with plane waves to 420 eV and PAW potentials, in the screened hybrid HSE06, the meta-GGA r²SCAN and the GGA PBEsol, each self-consistent. A binding energy is the total energy with one core electron taken from one atom, less the ground state's, with the atoms held. The valence electrons relax about the hole. The hole is spherical and has no spin, and the other core electrons are frozen, so there are no multiplets, spin–orbit splittings, satellites or widths. The structures were relaxed beforehand in our DFT code's HSE06. The runs have the one k-point (¼, ¼, ¼). The electron leaves the cell, and the hole's periodic images are removed by this study's own solution of Komsa and Pasquarello's model, with the layers' calculated optical permittivities. That leaves a lone hole at its nearest interface, with the thick layer on each side going on for ever, and with any layer of under 8.5 Å between them as it is. No layer has free carriers. The defect has the lowest form that a search found near its site, from starts that were built by rule or proposed by learned potentials. It's named as it was built, and its bonds show what it became. Only a few of the added and near atoms have a hole. Most near ones were picked for a bond to an added atom or for the largest change of their potential in our DFT code, so they aren't typical. Each charge has the spin that a search for lower electronic states found in our DFT code, and keeps it with the hole. Of the charges that stayed at the defect, those given are up to three that HSE06 has lowest as the Fermi level crosses the gap of amorphous ZrO₂, with the one at its top, and the neutral one of a bare O vacancy. None under −4 was tried, and those over +4 only for some impurities and added protons. The defect's own images are removed by that model too, with static permittivities, and its cell is lined up with the clean stack at the far atoms. Each binding energy is calculated as a difference from the same line in a gas, and put on an absolute scale by the measured O 1s at 539.9 eV in H₂O (as given in Huang, J. Chem. Theory Comput., 20, 7990, 2024). A shift uses no measured value. The valence edge of amorphous ZrO₂ is its bulk's, at the layer's middle in the clean stack, in each functional's own bands, and a crystal's includes spin–orbit coupling. Its distance from this cell's last filled level is our DFT code's, with r²SCAN's for PBEsol. A measurement from the Fermi level is higher by that level's height over the edge. Against measurements, this study's HSE06 values (r²SCAN's at metals) were off on average by 0.32 eV (28.4%) in 55 shifts of atoms at interfaces or defects (with the right sign in 50 of the 51 of 0.3 eV or more), 0.33 eV (12.1%) in 16 shifts between layers (with the right sign in 16 of the 16 of 0.3 eV or more) and 0.42 eV (42% of a typical shift of 1 eV) in 38 lines counted from another element's or from a metal's Fermi level. Our marks are 25% with nine right signs in ten for each of the first two groups, and 0.5 eV for the third. By those, the first misses. Without GeO₂'s values, whose miss led us to change Ge's PAW file, the first group was 0.29 eV (26.6%) off, and the first misses. 49 more measured values have no calculated one. A measured peak's assignment to a bonding is itself often inferred, and some were measured on another shell, as Ga's and Ge's 3d. Of the shifts in the first two groups, O's 12 were 0.50 eV (32.1%) off. As a test of the frozen core, HSE06's shifts between gas molecules were set against all-electron ΔSCF in PySCF: O 1s was, on average over 15 shifts, 0.02 eV (1%) off. Each value is one atom's, in one small model, and atoms of one bonding differ by a few tenths of an eV in a glass. The core is frozen but for the hole."}, {"for": ["50%: a vacancy of O (built at O71), 0.3 Å into the amorphous Hf₀.₅Zr₀.₅O₂ from interface 1: O209, 1.5 Å from the defect's centre, with bonds to two Si and one Zr"], "about": "XPS binding energies by ΔSCF in VASP 6.6.1, with plane waves to 420 eV and PAW potentials, in the screened hybrid HSE06, the meta-GGA r²SCAN and the GGA PBEsol, each self-consistent. A binding energy is the total energy with one core electron taken from one atom, less the ground state's, with the atoms held. The valence electrons relax about the hole. The hole is spherical and has no spin, and the other core electrons are frozen, so there are no multiplets, spin–orbit splittings, satellites or widths. The structures were relaxed beforehand in our DFT code's HSE06. The runs have the one k-point (¼, ¼, ¼). The electron leaves the cell, and the hole's periodic images are removed by this study's own solution of Komsa and Pasquarello's model, with the layers' calculated optical permittivities. That leaves a lone hole at its nearest interface, with the thick layer on each side going on for ever, and with any layer of under 8.5 Å between them as it is. No layer has free carriers. The defect has the lowest form that a search found near its site, from starts that were built by rule or proposed by learned potentials. It's named as it was built, and its bonds show what it became. Only a few of the added and near atoms have a hole. Most near ones were picked for a bond to an added atom or for the largest change of their potential in our DFT code, so they aren't typical. Each charge has the spin that a search for lower electronic states found in our DFT code, and keeps it with the hole. Of the charges that stayed at the defect, those given are up to three that HSE06 has lowest as the Fermi level crosses the gap of amorphous Hf₀.₅Zr₀.₅O₂, with the one at its top, and the neutral one of a bare O vacancy. None under −4 was tried, and those over +4 only for some impurities and added protons. The defect's own images are removed by that model too, with static permittivities, and its cell is lined up with the clean stack at the far atoms. Each binding energy is calculated as a difference from the same line in a gas, and put on an absolute scale by the measured O 1s at 539.9 eV in H₂O (as given in Huang, J. Chem. Theory Comput., 20, 7990, 2024). A shift uses no measured value. The valence edge of amorphous Hf₀.₅Zr₀.₅O₂ is its bulk's, at the layer's middle in the clean stack, in each functional's own bands, and a crystal's includes spin–orbit coupling. Its distance from this cell's last filled level is our DFT code's, with r²SCAN's for PBEsol. A measurement from the Fermi level is higher by that level's height over the edge. Against measurements, this study's HSE06 values (r²SCAN's at metals) were off on average by 0.32 eV (28.4%) in 55 shifts of atoms at interfaces or defects (with the right sign in 50 of the 51 of 0.3 eV or more), 0.33 eV (12.1%) in 16 shifts between layers (with the right sign in 16 of the 16 of 0.3 eV or more) and 0.42 eV (42% of a typical shift of 1 eV) in 38 lines counted from another element's or from a metal's Fermi level. Our marks are 25% with nine right signs in ten for each of the first two groups, and 0.5 eV for the third. By those, the first misses. Without GeO₂'s values, whose miss led us to change Ge's PAW file, the first group was 0.29 eV (26.6%) off, and the first misses. 49 more measured values have no calculated one. A measured peak's assignment to a bonding is itself often inferred, and some were measured on another shell, as Ga's and Ge's 3d. Of the shifts in the first two groups, O's 12 were 0.50 eV (32.1%) off. As a test of the frozen core, HSE06's shifts between gas molecules were set against all-electron ΔSCF in PySCF: O 1s was, on average over 15 shifts, 0.02 eV (1%) off. Each value is one atom's, in one small model, and atoms of one bonding differ by a few tenths of an eV in a glass. The core is frozen but for the hole."}], "members": [{"member": "0%: a vacancy of O (built at O71), 0.3 Å into the amorphous HfO₂ from interface 1: O209, 1.5 Å from the defect's centre, with bonds to two Si and one Hf", "note": "With the defect in charge +2, O209 lies 1.7 Å from its own site in the clean stack; 7 bonds beyond the defect's own atoms have formed or broken, so the changes include a rearrangement of the stack. ", "HSE06": 3.52, "r²SCAN": 3.45, "PBEsol": 3.27}, {"member": "100%: a vacancy of O (built at O71), 0.3 Å into the amorphous ZrO₂ from interface 1: O209, 1.5 Å from the defect's centre, with bonds to two Si and one Zr", "note": "With the defect in charge +2, O209 lies 1.7 Å from its own site in the clean stack; 4 bonds beyond the defect's own atoms have formed or broken, so the changes include a rearrangement of the stack. "}, {"member": "50%: a vacancy of O (built at O71), 0.3 Å into the amorphous Hf₀.₅Zr₀.₅O₂ from interface 1: O209, 1.5 Å from the defect's centre, with bonds to two Si and one Zr", "note": "With the defect in charge +2, O209 lies 1.7 Å from its own site in the clean stack; 4 bonds beyond the defect's own atoms have formed or broken, so the changes include a rearrangement of the stack. ", "HSE06": 3.45, "r²SCAN": 3.36, "PBEsol": 3.19}]}, {"quantity": "the change that the defect makes in an atom's O 1s binding energy, in eV, with the defect in charge 0", "methods_and_checks": [{"for": ["0%: a vacancy of O (built at O71), 0.3 Å into the amorphous HfO₂ from interface 1: O209, 2.8 Å from the defect's centre, with bonds to one Hf and one Si"], "about": "XPS binding energies by ΔSCF in VASP 6.6.1, with plane waves to 420 eV and PAW potentials, in the screened hybrid HSE06, the meta-GGA r²SCAN and the GGA PBEsol, each self-consistent. A binding energy is the total energy with one core electron taken from one atom, less the ground state's, with the atoms held. The valence electrons relax about the hole. The hole is spherical and has no spin, and the other core electrons are frozen, so there are no multiplets, spin–orbit splittings, satellites or widths. The structures were relaxed beforehand in our DFT code's HSE06. The runs have the one k-point (¼, ¼, ¼). The electron leaves the cell, and the hole's periodic images are removed by this study's own solution of Komsa and Pasquarello's model, with the layers' calculated optical permittivities. That leaves a lone hole at its nearest interface, with the thick layer on each side going on for ever, and with any layer of under 8.5 Å between them as it is. No layer has free carriers. The defect has the lowest form that a search found near its site, from starts that were built by rule or proposed by learned potentials. It's named as it was built, and its bonds show what it became. Only a few of the added and near atoms have a hole. Most near ones were picked for a bond to an added atom or for the largest change of their potential in our DFT code, so they aren't typical. Each charge has the spin that a search for lower electronic states found in our DFT code, and keeps it with the hole. Of the charges that stayed at the defect, those given are up to three that HSE06 has lowest as the Fermi level crosses the gap of amorphous HfO₂, with the one at its top, and the neutral one of a bare O vacancy. None under −4 was tried, and those over +4 only for some impurities and added protons. The defect's own images are removed by that model too, with static permittivities, and its cell is lined up with the clean stack at the far atoms. Each binding energy is calculated as a difference from the same line in a gas, and put on an absolute scale by the measured O 1s at 539.9 eV in H₂O (as given in Huang, J. Chem. Theory Comput., 20, 7990, 2024). A shift uses no measured value. The valence edge of amorphous HfO₂ is its bulk's, at the layer's middle in the clean stack, in each functional's own bands, and a crystal's includes spin–orbit coupling. Its distance from this cell's last filled level is our DFT code's, with r²SCAN's for PBEsol. A measurement from the Fermi level is higher by that level's height over the edge. Against measurements, this study's HSE06 values (r²SCAN's at metals) were off on average by 0.32 eV (28.4%) in 55 shifts of atoms at interfaces or defects (with the right sign in 50 of the 51 of 0.3 eV or more), 0.33 eV (12.1%) in 16 shifts between layers (with the right sign in 16 of the 16 of 0.3 eV or more) and 0.42 eV (42% of a typical shift of 1 eV) in 38 lines counted from another element's or from a metal's Fermi level. Our marks are 25% with nine right signs in ten for each of the first two groups, and 0.5 eV for the third. By those, the first misses. Without GeO₂'s values, whose miss led us to change Ge's PAW file, the first group was 0.29 eV (26.6%) off, and the first misses. 49 more measured values have no calculated one. A measured peak's assignment to a bonding is itself often inferred, and some were measured on another shell, as Ga's and Ge's 3d. Of the shifts in the first two groups, O's 12 were 0.50 eV (32.1%) off. As a test of the frozen core, HSE06's shifts between gas molecules were set against all-electron ΔSCF in PySCF: O 1s was, on average over 15 shifts, 0.02 eV (1%) off. Each value is one atom's, in one small model, and atoms of one bonding differ by a few tenths of an eV in a glass. The core is frozen but for the hole."}, {"for": ["100%: a vacancy of O (built at O71), 0.3 Å into the amorphous ZrO₂ from interface 1: O209, 2.8 Å from the defect's centre, with bonds to one Si and one Zr"], "about": "XPS binding energies by ΔSCF in VASP 6.6.1, with plane waves to 420 eV and PAW potentials, in the screened hybrid HSE06, the meta-GGA r²SCAN and the GGA PBEsol, each self-consistent. A binding energy is the total energy with one core electron taken from one atom, less the ground state's, with the atoms held. The valence electrons relax about the hole. The hole is spherical and has no spin, and the other core electrons are frozen, so there are no multiplets, spin–orbit splittings, satellites or widths. The structures were relaxed beforehand in our DFT code's HSE06. The runs have the one k-point (¼, ¼, ¼). The electron leaves the cell, and the hole's periodic images are removed by this study's own solution of Komsa and Pasquarello's model, with the layers' calculated optical permittivities. That leaves a lone hole at its nearest interface, with the thick layer on each side going on for ever, and with any layer of under 8.5 Å between them as it is. No layer has free carriers. The defect has the lowest form that a search found near its site, from starts that were built by rule or proposed by learned potentials. It's named as it was built, and its bonds show what it became. Only a few of the added and near atoms have a hole. Most near ones were picked for a bond to an added atom or for the largest change of their potential in our DFT code, so they aren't typical. Each charge has the spin that a search for lower electronic states found in our DFT code, and keeps it with the hole. Of the charges that stayed at the defect, those given are up to three that HSE06 has lowest as the Fermi level crosses the gap of amorphous ZrO₂, with the one at its top, and the neutral one of a bare O vacancy. None under −4 was tried, and those over +4 only for some impurities and added protons. The defect's own images are removed by that model too, with static permittivities, and its cell is lined up with the clean stack at the far atoms. Each binding energy is calculated as a difference from the same line in a gas, and put on an absolute scale by the measured O 1s at 539.9 eV in H₂O (as given in Huang, J. Chem. Theory Comput., 20, 7990, 2024). A shift uses no measured value. The valence edge of amorphous ZrO₂ is its bulk's, at the layer's middle in the clean stack, in each functional's own bands, and a crystal's includes spin–orbit coupling. Its distance from this cell's last filled level is our DFT code's, with r²SCAN's for PBEsol. A measurement from the Fermi level is higher by that level's height over the edge. Against measurements, this study's HSE06 values (r²SCAN's at metals) were off on average by 0.32 eV (28.4%) in 55 shifts of atoms at interfaces or defects (with the right sign in 50 of the 51 of 0.3 eV or more), 0.33 eV (12.1%) in 16 shifts between layers (with the right sign in 16 of the 16 of 0.3 eV or more) and 0.42 eV (42% of a typical shift of 1 eV) in 38 lines counted from another element's or from a metal's Fermi level. Our marks are 25% with nine right signs in ten for each of the first two groups, and 0.5 eV for the third. By those, the first misses. Without GeO₂'s values, whose miss led us to change Ge's PAW file, the first group was 0.29 eV (26.6%) off, and the first misses. 49 more measured values have no calculated one. A measured peak's assignment to a bonding is itself often inferred, and some were measured on another shell, as Ga's and Ge's 3d. Of the shifts in the first two groups, O's 12 were 0.50 eV (32.1%) off. As a test of the frozen core, HSE06's shifts between gas molecules were set against all-electron ΔSCF in PySCF: O 1s was, on average over 15 shifts, 0.02 eV (1%) off. Each value is one atom's, in one small model, and atoms of one bonding differ by a few tenths of an eV in a glass. The core is frozen but for the hole."}, {"for": ["50%: a vacancy of O (built at O71), 0.3 Å into the amorphous Hf₀.₅Zr₀.₅O₂ from interface 1: O209, 2.8 Å from the defect's centre, with bonds to one Si and one Zr"], "about": "XPS binding energies by ΔSCF in VASP 6.6.1, with plane waves to 420 eV and PAW potentials, in the screened hybrid HSE06, the meta-GGA r²SCAN and the GGA PBEsol, each self-consistent. A binding energy is the total energy with one core electron taken from one atom, less the ground state's, with the atoms held. The valence electrons relax about the hole. The hole is spherical and has no spin, and the other core electrons are frozen, so there are no multiplets, spin–orbit splittings, satellites or widths. The structures were relaxed beforehand in our DFT code's HSE06. The runs have the one k-point (¼, ¼, ¼). The electron leaves the cell, and the hole's periodic images are removed by this study's own solution of Komsa and Pasquarello's model, with the layers' calculated optical permittivities. That leaves a lone hole at its nearest interface, with the thick layer on each side going on for ever, and with any layer of under 8.5 Å between them as it is. No layer has free carriers. The defect has the lowest form that a search found near its site, from starts that were built by rule or proposed by learned potentials. It's named as it was built, and its bonds show what it became. Only a few of the added and near atoms have a hole. Most near ones were picked for a bond to an added atom or for the largest change of their potential in our DFT code, so they aren't typical. Each charge has the spin that a search for lower electronic states found in our DFT code, and keeps it with the hole. Of the charges that stayed at the defect, those given are up to three that HSE06 has lowest as the Fermi level crosses the gap of amorphous Hf₀.₅Zr₀.₅O₂, with the one at its top, and the neutral one of a bare O vacancy. None under −4 was tried, and those over +4 only for some impurities and added protons. The defect's own images are removed by that model too, with static permittivities, and its cell is lined up with the clean stack at the far atoms. Each binding energy is calculated as a difference from the same line in a gas, and put on an absolute scale by the measured O 1s at 539.9 eV in H₂O (as given in Huang, J. Chem. Theory Comput., 20, 7990, 2024). A shift uses no measured value. The valence edge of amorphous Hf₀.₅Zr₀.₅O₂ is its bulk's, at the layer's middle in the clean stack, in each functional's own bands, and a crystal's includes spin–orbit coupling. Its distance from this cell's last filled level is our DFT code's, with r²SCAN's for PBEsol. A measurement from the Fermi level is higher by that level's height over the edge. Against measurements, this study's HSE06 values (r²SCAN's at metals) were off on average by 0.32 eV (28.4%) in 55 shifts of atoms at interfaces or defects (with the right sign in 50 of the 51 of 0.3 eV or more), 0.33 eV (12.1%) in 16 shifts between layers (with the right sign in 16 of the 16 of 0.3 eV or more) and 0.42 eV (42% of a typical shift of 1 eV) in 38 lines counted from another element's or from a metal's Fermi level. Our marks are 25% with nine right signs in ten for each of the first two groups, and 0.5 eV for the third. By those, the first misses. Without GeO₂'s values, whose miss led us to change Ge's PAW file, the first group was 0.29 eV (26.6%) off, and the first misses. 49 more measured values have no calculated one. A measured peak's assignment to a bonding is itself often inferred, and some were measured on another shell, as Ga's and Ge's 3d. Of the shifts in the first two groups, O's 12 were 0.50 eV (32.1%) off. As a test of the frozen core, HSE06's shifts between gas molecules were set against all-electron ΔSCF in PySCF: O 1s was, on average over 15 shifts, 0.02 eV (1%) off. Each value is one atom's, in one small model, and atoms of one bonding differ by a few tenths of an eV in a glass. The core is frozen but for the hole."}], "members": [{"member": "0%: a vacancy of O (built at O71), 0.3 Å into the amorphous HfO₂ from interface 1: O209, 2.8 Å from the defect's centre, with bonds to one Hf and one Si", "HSE06": -0.17, "r²SCAN": -0.17, "PBEsol": -0.14}, {"member": "100%: a vacancy of O (built at O71), 0.3 Å into the amorphous ZrO₂ from interface 1: O209, 2.8 Å from the defect's centre, with bonds to one Si and one Zr", "HSE06": -0.14, "r²SCAN": -0.15, "PBEsol": -0.12}, {"member": "50%: a vacancy of O (built at O71), 0.3 Å into the amorphous Hf₀.₅Zr₀.₅O₂ from interface 1: O209, 2.8 Å from the defect's centre, with bonds to one Si and one Zr", "HSE06": -0.14, "r²SCAN": -0.15, "PBEsol": -0.12}], "agreement": {"margin": 0.1, "all methods": {"on_each_member's_sign": {"agree": 3, "disagree": 0}, "on_each_pair's_order": {"agree": 0, "disagree": 0, "too_close_to_tell": 3}}, "r²SCAN against HSE06": {"on_each_member's_sign": {"agree": 3, "disagree": 0}, "on_each_pair's_order": {"agree": 0, "disagree": 0, "too_close_to_tell": 3}, "mean_difference": -0.00667, "mean_absolute_difference_as_percent_of_the_mean_size": 4.4, "mean_absolute_difference_in_changes_between_members_as_percent_of_their_mean_size": null}, "PBEsol against HSE06": {"on_each_member's_sign": {"agree": 3, "disagree": 0}, "on_each_pair's_order": {"agree": 0, "disagree": 0, "too_close_to_tell": 3}, "mean_difference": 0.0233, "mean_absolute_difference_as_percent_of_the_mean_size": 15.6, "mean_absolute_difference_in_changes_between_members_as_percent_of_their_mean_size": null}}}, {"quantity": "the change that the defect makes in an atom's Si 2p binding energy, in eV, with the defect in charge 0", "methods_and_checks": [{"for": ["0%: a vacancy of O (built at O71), 0.3 Å into the amorphous HfO₂ from interface 1: Si131, 1.4 Å from the defect's centre, with bonds to three O and one Hf"], "about": "XPS binding energies by ΔSCF in VASP 6.6.1, with plane waves to 420 eV and PAW potentials, in the screened hybrid HSE06, the meta-GGA r²SCAN and the GGA PBEsol, each self-consistent. A binding energy is the total energy with one core electron taken from one atom, less the ground state's, with the atoms held. The valence electrons relax about the hole. The hole is spherical and has no spin, and the other core electrons are frozen, so there are no multiplets, spin–orbit splittings, satellites or widths. The structures were relaxed beforehand in our DFT code's HSE06. The runs have the one k-point (¼, ¼, ¼). The electron leaves the cell, and the hole's periodic images are removed by this study's own solution of Komsa and Pasquarello's model, with the layers' calculated optical permittivities. That leaves a lone hole at its nearest interface, with the thick layer on each side going on for ever, and with any layer of under 8.5 Å between them as it is. No layer has free carriers. The defect has the lowest form that a search found near its site, from starts that were built by rule or proposed by learned potentials. It's named as it was built, and its bonds show what it became. Only a few of the added and near atoms have a hole. Most near ones were picked for a bond to an added atom or for the largest change of their potential in our DFT code, so they aren't typical. Each charge has the spin that a search for lower electronic states found in our DFT code, and keeps it with the hole. Of the charges that stayed at the defect, those given are up to three that HSE06 has lowest as the Fermi level crosses the gap of amorphous HfO₂, with the one at its top, and the neutral one of a bare O vacancy. None under −4 was tried, and those over +4 only for some impurities and added protons. The defect's own images are removed by that model too, with static permittivities, and its cell is lined up with the clean stack at the far atoms. Each binding energy is calculated as a difference from the same line in a gas, and put on an absolute scale by the measured Si 2p at 107.3 eV in SiH₄ (as given in Ozaki, arXiv:1607.05544, 2016). A shift uses no measured value. The valence edge of amorphous HfO₂ is its bulk's, at the layer's middle in the clean stack, in each functional's own bands, and a crystal's includes spin–orbit coupling. Its distance from this cell's last filled level is our DFT code's, with r²SCAN's for PBEsol. A measurement from the Fermi level is higher by that level's height over the edge. Against measurements, this study's HSE06 values (r²SCAN's at metals) were off on average by 0.32 eV (28.4%) in 55 shifts of atoms at interfaces or defects (with the right sign in 50 of the 51 of 0.3 eV or more), 0.33 eV (12.1%) in 16 shifts between layers (with the right sign in 16 of the 16 of 0.3 eV or more) and 0.42 eV (42% of a typical shift of 1 eV) in 38 lines counted from another element's or from a metal's Fermi level. Our marks are 25% with nine right signs in ten for each of the first two groups, and 0.5 eV for the third. By those, the first misses. Without GeO₂'s values, whose miss led us to change Ge's PAW file, the first group was 0.29 eV (26.6%) off, and the first misses. 49 more measured values have no calculated one. A measured peak's assignment to a bonding is itself often inferred, and some were measured on another shell, as Ga's and Ge's 3d. Of the shifts in the first two groups, Si's 36 were 0.20 eV (10.8%) off. As a test of the frozen core, HSE06's shifts between gas molecules were set against all-electron ΔSCF in PySCF: Si 2p was, on average over 5 shifts, 0.26 eV (12%) too large. Each value is one atom's, in one small model, and atoms of one bonding differ by a few tenths of an eV in a glass. The core is frozen but for the hole."}, {"for": ["100%: a vacancy of O (built at O71), 0.3 Å into the amorphous ZrO₂ from interface 1: Si131, 1.4 Å from the defect's centre, with bonds to three O and one Zr"], "about": "XPS binding energies by ΔSCF in VASP 6.6.1, with plane waves to 420 eV and PAW potentials, in the screened hybrid HSE06, the meta-GGA r²SCAN and the GGA PBEsol, each self-consistent. A binding energy is the total energy with one core electron taken from one atom, less the ground state's, with the atoms held. The valence electrons relax about the hole. The hole is spherical and has no spin, and the other core electrons are frozen, so there are no multiplets, spin–orbit splittings, satellites or widths. The structures were relaxed beforehand in our DFT code's HSE06. The runs have the one k-point (¼, ¼, ¼). The electron leaves the cell, and the hole's periodic images are removed by this study's own solution of Komsa and Pasquarello's model, with the layers' calculated optical permittivities. That leaves a lone hole at its nearest interface, with the thick layer on each side going on for ever, and with any layer of under 8.5 Å between them as it is. No layer has free carriers. The defect has the lowest form that a search found near its site, from starts that were built by rule or proposed by learned potentials. It's named as it was built, and its bonds show what it became. Only a few of the added and near atoms have a hole. Most near ones were picked for a bond to an added atom or for the largest change of their potential in our DFT code, so they aren't typical. Each charge has the spin that a search for lower electronic states found in our DFT code, and keeps it with the hole. Of the charges that stayed at the defect, those given are up to three that HSE06 has lowest as the Fermi level crosses the gap of amorphous ZrO₂, with the one at its top, and the neutral one of a bare O vacancy. None under −4 was tried, and those over +4 only for some impurities and added protons. The defect's own images are removed by that model too, with static permittivities, and its cell is lined up with the clean stack at the far atoms. Each binding energy is calculated as a difference from the same line in a gas, and put on an absolute scale by the measured Si 2p at 107.3 eV in SiH₄ (as given in Ozaki, arXiv:1607.05544, 2016). A shift uses no measured value. The valence edge of amorphous ZrO₂ is its bulk's, at the layer's middle in the clean stack, in each functional's own bands, and a crystal's includes spin–orbit coupling. Its distance from this cell's last filled level is our DFT code's, with r²SCAN's for PBEsol. A measurement from the Fermi level is higher by that level's height over the edge. Against measurements, this study's HSE06 values (r²SCAN's at metals) were off on average by 0.32 eV (28.4%) in 55 shifts of atoms at interfaces or defects (with the right sign in 50 of the 51 of 0.3 eV or more), 0.33 eV (12.1%) in 16 shifts between layers (with the right sign in 16 of the 16 of 0.3 eV or more) and 0.42 eV (42% of a typical shift of 1 eV) in 38 lines counted from another element's or from a metal's Fermi level. Our marks are 25% with nine right signs in ten for each of the first two groups, and 0.5 eV for the third. By those, the first misses. Without GeO₂'s values, whose miss led us to change Ge's PAW file, the first group was 0.29 eV (26.6%) off, and the first misses. 49 more measured values have no calculated one. A measured peak's assignment to a bonding is itself often inferred, and some were measured on another shell, as Ga's and Ge's 3d. Of the shifts in the first two groups, Si's 36 were 0.20 eV (10.8%) off. As a test of the frozen core, HSE06's shifts between gas molecules were set against all-electron ΔSCF in PySCF: Si 2p was, on average over 5 shifts, 0.26 eV (12%) too large. Each value is one atom's, in one small model, and atoms of one bonding differ by a few tenths of an eV in a glass. The core is frozen but for the hole."}, {"for": ["50%: a vacancy of O (built at O71), 0.3 Å into the amorphous Hf₀.₅Zr₀.₅O₂ from interface 1: Si131, 1.4 Å from the defect's centre, with bonds to three O and one Zr"], "about": "XPS binding energies by ΔSCF in VASP 6.6.1, with plane waves to 420 eV and PAW potentials, in the screened hybrid HSE06, the meta-GGA r²SCAN and the GGA PBEsol, each self-consistent. A binding energy is the total energy with one core electron taken from one atom, less the ground state's, with the atoms held. The valence electrons relax about the hole. The hole is spherical and has no spin, and the other core electrons are frozen, so there are no multiplets, spin–orbit splittings, satellites or widths. The structures were relaxed beforehand in our DFT code's HSE06. The runs have the one k-point (¼, ¼, ¼). The electron leaves the cell, and the hole's periodic images are removed by this study's own solution of Komsa and Pasquarello's model, with the layers' calculated optical permittivities. That leaves a lone hole at its nearest interface, with the thick layer on each side going on for ever, and with any layer of under 8.5 Å between them as it is. No layer has free carriers. The defect has the lowest form that a search found near its site, from starts that were built by rule or proposed by learned potentials. It's named as it was built, and its bonds show what it became. Only a few of the added and near atoms have a hole. Most near ones were picked for a bond to an added atom or for the largest change of their potential in our DFT code, so they aren't typical. Each charge has the spin that a search for lower electronic states found in our DFT code, and keeps it with the hole. Of the charges that stayed at the defect, those given are up to three that HSE06 has lowest as the Fermi level crosses the gap of amorphous Hf₀.₅Zr₀.₅O₂, with the one at its top, and the neutral one of a bare O vacancy. None under −4 was tried, and those over +4 only for some impurities and added protons. The defect's own images are removed by that model too, with static permittivities, and its cell is lined up with the clean stack at the far atoms. Each binding energy is calculated as a difference from the same line in a gas, and put on an absolute scale by the measured Si 2p at 107.3 eV in SiH₄ (as given in Ozaki, arXiv:1607.05544, 2016). A shift uses no measured value. The valence edge of amorphous Hf₀.₅Zr₀.₅O₂ is its bulk's, at the layer's middle in the clean stack, in each functional's own bands, and a crystal's includes spin–orbit coupling. Its distance from this cell's last filled level is our DFT code's, with r²SCAN's for PBEsol. A measurement from the Fermi level is higher by that level's height over the edge. Against measurements, this study's HSE06 values (r²SCAN's at metals) were off on average by 0.32 eV (28.4%) in 55 shifts of atoms at interfaces or defects (with the right sign in 50 of the 51 of 0.3 eV or more), 0.33 eV (12.1%) in 16 shifts between layers (with the right sign in 16 of the 16 of 0.3 eV or more) and 0.42 eV (42% of a typical shift of 1 eV) in 38 lines counted from another element's or from a metal's Fermi level. Our marks are 25% with nine right signs in ten for each of the first two groups, and 0.5 eV for the third. By those, the first misses. Without GeO₂'s values, whose miss led us to change Ge's PAW file, the first group was 0.29 eV (26.6%) off, and the first misses. 49 more measured values have no calculated one. A measured peak's assignment to a bonding is itself often inferred, and some were measured on another shell, as Ga's and Ge's 3d. Of the shifts in the first two groups, Si's 36 were 0.20 eV (10.8%) off. As a test of the frozen core, HSE06's shifts between gas molecules were set against all-electron ΔSCF in PySCF: Si 2p was, on average over 5 shifts, 0.26 eV (12%) too large. Each value is one atom's, in one small model, and atoms of one bonding differ by a few tenths of an eV in a glass. The core is frozen but for the hole."}], "members": [{"member": "0%: a vacancy of O (built at O71), 0.3 Å into the amorphous HfO₂ from interface 1: Si131, 1.4 Å from the defect's centre, with bonds to three O and one Hf", "HSE06": -1.35, "r²SCAN": -1.41, "PBEsol": -1.24}, {"member": "100%: a vacancy of O (built at O71), 0.3 Å into the amorphous ZrO₂ from interface 1: Si131, 1.4 Å from the defect's centre, with bonds to three O and one Zr", "HSE06": -1.4, "r²SCAN": -1.45, "PBEsol": -1.28}, {"member": "50%: a vacancy of O (built at O71), 0.3 Å into the amorphous Hf₀.₅Zr₀.₅O₂ from interface 1: Si131, 1.4 Å from the defect's centre, with bonds to three O and one Zr", "HSE06": -1.39, "r²SCAN": -1.44, "PBEsol": -1.27}], "agreement": {"margin": 0.1, "all methods": {"on_each_member's_sign": {"agree": 3, "disagree": 0}, "on_each_pair's_order": {"agree": 0, "disagree": 0, "too_close_to_tell": 3}}, "r²SCAN against HSE06": {"on_each_member's_sign": {"agree": 3, "disagree": 0}, "on_each_pair's_order": {"agree": 0, "disagree": 0, "too_close_to_tell": 3}, "mean_difference": -0.0533, "mean_absolute_difference_as_percent_of_the_mean_size": 3.9, "mean_absolute_difference_in_changes_between_members_as_percent_of_their_mean_size": null}, "PBEsol against HSE06": {"on_each_member's_sign": {"agree": 3, "disagree": 0}, "on_each_pair's_order": {"agree": 0, "disagree": 0, "too_close_to_tell": 3}, "mean_difference": 0.117, "mean_absolute_difference_as_percent_of_the_mean_size": 8.5, "mean_absolute_difference_in_changes_between_members_as_percent_of_their_mean_size": null}}}, {"quantity": "the change that the defect makes in an atom's Si 2p binding energy, in eV, with the defect in charge +2", "methods_and_checks": [{"for": ["0%: a vacancy of O (built at O71), 0.3 Å into the amorphous HfO₂ from interface 1: Si131, 2.1 Å from the defect's centre, with bonds to four O"], "about": "XPS binding energies by ΔSCF in VASP 6.6.1, with plane waves to 420 eV and PAW potentials, in the screened hybrid HSE06, the meta-GGA r²SCAN and the GGA PBEsol, each self-consistent. A binding energy is the total energy with one core electron taken from one atom, less the ground state's, with the atoms held. The valence electrons relax about the hole. The hole is spherical and has no spin, and the other core electrons are frozen, so there are no multiplets, spin–orbit splittings, satellites or widths. The structures were relaxed beforehand in our DFT code's HSE06. The runs have the one k-point (¼, ¼, ¼). The electron leaves the cell, and the hole's periodic images are removed by this study's own solution of Komsa and Pasquarello's model, with the layers' calculated optical permittivities. That leaves a lone hole at its nearest interface, with the thick layer on each side going on for ever, and with any layer of under 8.5 Å between them as it is. No layer has free carriers. The defect has the lowest form that a search found near its site, from starts that were built by rule or proposed by learned potentials. It's named as it was built, and its bonds show what it became. Only a few of the added and near atoms have a hole. Most near ones were picked for a bond to an added atom or for the largest change of their potential in our DFT code, so they aren't typical. Each charge has the spin that a search for lower electronic states found in our DFT code, and keeps it with the hole. Of the charges that stayed at the defect, those given are up to three that HSE06 has lowest as the Fermi level crosses the gap of amorphous HfO₂, with the one at its top, and the neutral one of a bare O vacancy. None under −4 was tried, and those over +4 only for some impurities and added protons. The defect's own images are removed by that model too, with static permittivities, and its cell is lined up with the clean stack at the far atoms. Each binding energy is calculated as a difference from the same line in a gas, and put on an absolute scale by the measured Si 2p at 107.3 eV in SiH₄ (as given in Ozaki, arXiv:1607.05544, 2016). A shift uses no measured value. The valence edge of amorphous HfO₂ is its bulk's, at the layer's middle in the clean stack, in each functional's own bands, and a crystal's includes spin–orbit coupling. Its distance from this cell's last filled level is our DFT code's, with r²SCAN's for PBEsol. A measurement from the Fermi level is higher by that level's height over the edge. Against measurements, this study's HSE06 values (r²SCAN's at metals) were off on average by 0.32 eV (28.4%) in 55 shifts of atoms at interfaces or defects (with the right sign in 50 of the 51 of 0.3 eV or more), 0.33 eV (12.1%) in 16 shifts between layers (with the right sign in 16 of the 16 of 0.3 eV or more) and 0.42 eV (42% of a typical shift of 1 eV) in 38 lines counted from another element's or from a metal's Fermi level. Our marks are 25% with nine right signs in ten for each of the first two groups, and 0.5 eV for the third. By those, the first misses. Without GeO₂'s values, whose miss led us to change Ge's PAW file, the first group was 0.29 eV (26.6%) off, and the first misses. 49 more measured values have no calculated one. A measured peak's assignment to a bonding is itself often inferred, and some were measured on another shell, as Ga's and Ge's 3d. Of the shifts in the first two groups, Si's 36 were 0.20 eV (10.8%) off. As a test of the frozen core, HSE06's shifts between gas molecules were set against all-electron ΔSCF in PySCF: Si 2p was, on average over 5 shifts, 0.26 eV (12%) too large. Each value is one atom's, in one small model, and atoms of one bonding differ by a few tenths of an eV in a glass. The core is frozen but for the hole."}, {"for": ["100%: a vacancy of O (built at O71), 0.3 Å into the amorphous ZrO₂ from interface 1: Si131, 2.1 Å from the defect's centre, with bonds to four O"], "about": "XPS binding energies by ΔSCF in VASP 6.6.1, with plane waves to 420 eV and PAW potentials, in the screened hybrid HSE06, the meta-GGA r²SCAN and the GGA PBEsol, each self-consistent. A binding energy is the total energy with one core electron taken from one atom, less the ground state's, with the atoms held. The valence electrons relax about the hole. The hole is spherical and has no spin, and the other core electrons are frozen, so there are no multiplets, spin–orbit splittings, satellites or widths. The structures were relaxed beforehand in our DFT code's HSE06. The runs have the one k-point (¼, ¼, ¼). The electron leaves the cell, and the hole's periodic images are removed by this study's own solution of Komsa and Pasquarello's model, with the layers' calculated optical permittivities. That leaves a lone hole at its nearest interface, with the thick layer on each side going on for ever, and with any layer of under 8.5 Å between them as it is. No layer has free carriers. The defect has the lowest form that a search found near its site, from starts that were built by rule or proposed by learned potentials. It's named as it was built, and its bonds show what it became. Only a few of the added and near atoms have a hole. Most near ones were picked for a bond to an added atom or for the largest change of their potential in our DFT code, so they aren't typical. Each charge has the spin that a search for lower electronic states found in our DFT code, and keeps it with the hole. Of the charges that stayed at the defect, those given are up to three that HSE06 has lowest as the Fermi level crosses the gap of amorphous ZrO₂, with the one at its top, and the neutral one of a bare O vacancy. None under −4 was tried, and those over +4 only for some impurities and added protons. The defect's own images are removed by that model too, with static permittivities, and its cell is lined up with the clean stack at the far atoms. Each binding energy is calculated as a difference from the same line in a gas, and put on an absolute scale by the measured Si 2p at 107.3 eV in SiH₄ (as given in Ozaki, arXiv:1607.05544, 2016). A shift uses no measured value. The valence edge of amorphous ZrO₂ is its bulk's, at the layer's middle in the clean stack, in each functional's own bands, and a crystal's includes spin–orbit coupling. Its distance from this cell's last filled level is our DFT code's, with r²SCAN's for PBEsol. A measurement from the Fermi level is higher by that level's height over the edge. Against measurements, this study's HSE06 values (r²SCAN's at metals) were off on average by 0.32 eV (28.4%) in 55 shifts of atoms at interfaces or defects (with the right sign in 50 of the 51 of 0.3 eV or more), 0.33 eV (12.1%) in 16 shifts between layers (with the right sign in 16 of the 16 of 0.3 eV or more) and 0.42 eV (42% of a typical shift of 1 eV) in 38 lines counted from another element's or from a metal's Fermi level. Our marks are 25% with nine right signs in ten for each of the first two groups, and 0.5 eV for the third. By those, the first misses. Without GeO₂'s values, whose miss led us to change Ge's PAW file, the first group was 0.29 eV (26.6%) off, and the first misses. 49 more measured values have no calculated one. A measured peak's assignment to a bonding is itself often inferred, and some were measured on another shell, as Ga's and Ge's 3d. Of the shifts in the first two groups, Si's 36 were 0.20 eV (10.8%) off. As a test of the frozen core, HSE06's shifts between gas molecules were set against all-electron ΔSCF in PySCF: Si 2p was, on average over 5 shifts, 0.26 eV (12%) too large. Each value is one atom's, in one small model, and atoms of one bonding differ by a few tenths of an eV in a glass. The core is frozen but for the hole."}, {"for": ["50%: a vacancy of O (built at O71), 0.3 Å into the amorphous Hf₀.₅Zr₀.₅O₂ from interface 1: Si131, 2.1 Å from the defect's centre, with bonds to four O"], "about": "XPS binding energies by ΔSCF in VASP 6.6.1, with plane waves to 420 eV and PAW potentials, in the screened hybrid HSE06, the meta-GGA r²SCAN and the GGA PBEsol, each self-consistent. A binding energy is the total energy with one core electron taken from one atom, less the ground state's, with the atoms held. The valence electrons relax about the hole. The hole is spherical and has no spin, and the other core electrons are frozen, so there are no multiplets, spin–orbit splittings, satellites or widths. The structures were relaxed beforehand in our DFT code's HSE06. The runs have the one k-point (¼, ¼, ¼). The electron leaves the cell, and the hole's periodic images are removed by this study's own solution of Komsa and Pasquarello's model, with the layers' calculated optical permittivities. That leaves a lone hole at its nearest interface, with the thick layer on each side going on for ever, and with any layer of under 8.5 Å between them as it is. No layer has free carriers. The defect has the lowest form that a search found near its site, from starts that were built by rule or proposed by learned potentials. It's named as it was built, and its bonds show what it became. Only a few of the added and near atoms have a hole. Most near ones were picked for a bond to an added atom or for the largest change of their potential in our DFT code, so they aren't typical. Each charge has the spin that a search for lower electronic states found in our DFT code, and keeps it with the hole. Of the charges that stayed at the defect, those given are up to three that HSE06 has lowest as the Fermi level crosses the gap of amorphous Hf₀.₅Zr₀.₅O₂, with the one at its top, and the neutral one of a bare O vacancy. None under −4 was tried, and those over +4 only for some impurities and added protons. The defect's own images are removed by that model too, with static permittivities, and its cell is lined up with the clean stack at the far atoms. Each binding energy is calculated as a difference from the same line in a gas, and put on an absolute scale by the measured Si 2p at 107.3 eV in SiH₄ (as given in Ozaki, arXiv:1607.05544, 2016). A shift uses no measured value. The valence edge of amorphous Hf₀.₅Zr₀.₅O₂ is its bulk's, at the layer's middle in the clean stack, in each functional's own bands, and a crystal's includes spin–orbit coupling. Its distance from this cell's last filled level is our DFT code's, with r²SCAN's for PBEsol. A measurement from the Fermi level is higher by that level's height over the edge. Against measurements, this study's HSE06 values (r²SCAN's at metals) were off on average by 0.32 eV (28.4%) in 55 shifts of atoms at interfaces or defects (with the right sign in 50 of the 51 of 0.3 eV or more), 0.33 eV (12.1%) in 16 shifts between layers (with the right sign in 16 of the 16 of 0.3 eV or more) and 0.42 eV (42% of a typical shift of 1 eV) in 38 lines counted from another element's or from a metal's Fermi level. Our marks are 25% with nine right signs in ten for each of the first two groups, and 0.5 eV for the third. By those, the first misses. Without GeO₂'s values, whose miss led us to change Ge's PAW file, the first group was 0.29 eV (26.6%) off, and the first misses. 49 more measured values have no calculated one. A measured peak's assignment to a bonding is itself often inferred, and some were measured on another shell, as Ga's and Ge's 3d. Of the shifts in the first two groups, Si's 36 were 0.20 eV (10.8%) off. As a test of the frozen core, HSE06's shifts between gas molecules were set against all-electron ΔSCF in PySCF: Si 2p was, on average over 5 shifts, 0.26 eV (12%) too large. Each value is one atom's, in one small model, and atoms of one bonding differ by a few tenths of an eV in a glass. The core is frozen but for the hole."}], "members": [{"member": "0%: a vacancy of O (built at O71), 0.3 Å into the amorphous HfO₂ from interface 1: Si131, 2.1 Å from the defect's centre, with bonds to four O", "note": "With the defect in charge +2, O209 lies 1.7 Å from its own site in the clean stack; 7 bonds beyond the defect's own atoms have formed or broken, so the changes include a rearrangement of the stack. ", "HSE06": 1.89, "PBEsol": 1.74}, {"member": "100%: a vacancy of O (built at O71), 0.3 Å into the amorphous ZrO₂ from interface 1: Si131, 2.1 Å from the defect's centre, with bonds to four O", "note": "With the defect in charge +2, O209 lies 1.7 Å from its own site in the clean stack; 4 bonds beyond the defect's own atoms have formed or broken, so the changes include a rearrangement of the stack. "}, {"member": "50%: a vacancy of O (built at O71), 0.3 Å into the amorphous Hf₀.₅Zr₀.₅O₂ from interface 1: Si131, 2.1 Å from the defect's centre, with bonds to four O", "note": "With the defect in charge +2, O209 lies 1.7 Å from its own site in the clean stack; 4 bonds beyond the defect's own atoms have formed or broken, so the changes include a rearrangement of the stack. ", "HSE06": 1.87, "r²SCAN": 1.82, "PBEsol": 1.72}]}, {"quantity": "the change that the defect makes in an atom's Zr 3d binding energy, in eV, with the defect in charge +2", "methods_and_checks": [{"for": ["100%: a vacancy of O (built at O71), 0.3 Å into the amorphous ZrO₂ from interface 1: Zr19, 2.0 Å from the defect's centre, with bonds to five O"], "about": "XPS binding energies by ΔSCF in VASP 6.6.1, with plane waves to 420 eV and PAW potentials, in the screened hybrid HSE06, the meta-GGA r²SCAN and the GGA PBEsol, each self-consistent. A binding energy is the total energy with one core electron taken from one atom, less the ground state's, with the atoms held. The valence electrons relax about the hole. The hole is spherical and has no spin, and the other core electrons are frozen, so there are no multiplets, spin–orbit splittings, satellites or widths. The structures were relaxed beforehand in our DFT code's HSE06. The runs have the one k-point (¼, ¼, ¼). The electron leaves the cell, and the hole's periodic images are removed by this study's own solution of Komsa and Pasquarello's model, with the layers' calculated optical permittivities. That leaves a lone hole at its nearest interface, with the thick layer on each side going on for ever, and with any layer of under 8.5 Å between them as it is. No layer has free carriers. The defect has the lowest form that a search found near its site, from starts that were built by rule or proposed by learned potentials. It's named as it was built, and its bonds show what it became. Only a few of the added and near atoms have a hole. Most near ones were picked for a bond to an added atom or for the largest change of their potential in our DFT code, so they aren't typical. Each charge has the spin that a search for lower electronic states found in our DFT code, and keeps it with the hole. Of the charges that stayed at the defect, those given are up to three that HSE06 has lowest as the Fermi level crosses the gap of amorphous ZrO₂, with the one at its top, and the neutral one of a bare O vacancy. None under −4 was tried, and those over +4 only for some impurities and added protons. The defect's own images are removed by that model too, with static permittivities, and its cell is lined up with the clean stack at the far atoms. Each binding energy is calculated as a difference from the same line in a gas. A shift uses no measured value. The valence edge of amorphous ZrO₂ is its bulk's, at the layer's middle in the clean stack, in each functional's own bands, and a crystal's includes spin–orbit coupling. Its distance from this cell's last filled level is our DFT code's, with r²SCAN's for PBEsol. A measurement from the Fermi level is higher by that level's height over the edge. Against measurements, this study's HSE06 values (r²SCAN's at metals) were off on average by 0.32 eV (28.4%) in 55 shifts of atoms at interfaces or defects (with the right sign in 50 of the 51 of 0.3 eV or more), 0.33 eV (12.1%) in 16 shifts between layers (with the right sign in 16 of the 16 of 0.3 eV or more) and 0.42 eV (42% of a typical shift of 1 eV) in 38 lines counted from another element's or from a metal's Fermi level. Our marks are 25% with nine right signs in ten for each of the first two groups, and 0.5 eV for the third. By those, the first misses. Without GeO₂'s values, whose miss led us to change Ge's PAW file, the first group was 0.29 eV (26.6%) off, and the first misses. 49 more measured values have no calculated one. A measured peak's assignment to a bonding is itself often inferred, and some were measured on another shell, as Ga's and Ge's 3d. As a test of the frozen core, HSE06's shifts between gas molecules were set against all-electron ΔSCF in PySCF: Zr 3d was, in one shift, 0.09 eV (4%) too large. Each value is one atom's, in one small model, and atoms of one bonding differ by a few tenths of an eV in a glass. The core is frozen but for the hole."}, {"for": ["50%: a vacancy of O (built at O71), 0.3 Å into the amorphous Hf₀.₅Zr₀.₅O₂ from interface 1: Zr19, 2.0 Å from the defect's centre, with bonds to five O"], "about": "XPS binding energies by ΔSCF in VASP 6.6.1, with plane waves to 420 eV and PAW potentials, in the screened hybrid HSE06, the meta-GGA r²SCAN and the GGA PBEsol, each self-consistent. A binding energy is the total energy with one core electron taken from one atom, less the ground state's, with the atoms held. The valence electrons relax about the hole. The hole is spherical and has no spin, and the other core electrons are frozen, so there are no multiplets, spin–orbit splittings, satellites or widths. The structures were relaxed beforehand in our DFT code's HSE06. The runs have the one k-point (¼, ¼, ¼). The electron leaves the cell, and the hole's periodic images are removed by this study's own solution of Komsa and Pasquarello's model, with the layers' calculated optical permittivities. That leaves a lone hole at its nearest interface, with the thick layer on each side going on for ever, and with any layer of under 8.5 Å between them as it is. No layer has free carriers. The defect has the lowest form that a search found near its site, from starts that were built by rule or proposed by learned potentials. It's named as it was built, and its bonds show what it became. Only a few of the added and near atoms have a hole. Most near ones were picked for a bond to an added atom or for the largest change of their potential in our DFT code, so they aren't typical. Each charge has the spin that a search for lower electronic states found in our DFT code, and keeps it with the hole. Of the charges that stayed at the defect, those given are up to three that HSE06 has lowest as the Fermi level crosses the gap of amorphous Hf₀.₅Zr₀.₅O₂, with the one at its top, and the neutral one of a bare O vacancy. None under −4 was tried, and those over +4 only for some impurities and added protons. The defect's own images are removed by that model too, with static permittivities, and its cell is lined up with the clean stack at the far atoms. Each binding energy is calculated as a difference from the same line in a gas. A shift uses no measured value. The valence edge of amorphous Hf₀.₅Zr₀.₅O₂ is its bulk's, at the layer's middle in the clean stack, in each functional's own bands, and a crystal's includes spin–orbit coupling. Its distance from this cell's last filled level is our DFT code's, with r²SCAN's for PBEsol. A measurement from the Fermi level is higher by that level's height over the edge. Against measurements, this study's HSE06 values (r²SCAN's at metals) were off on average by 0.32 eV (28.4%) in 55 shifts of atoms at interfaces or defects (with the right sign in 50 of the 51 of 0.3 eV or more), 0.33 eV (12.1%) in 16 shifts between layers (with the right sign in 16 of the 16 of 0.3 eV or more) and 0.42 eV (42% of a typical shift of 1 eV) in 38 lines counted from another element's or from a metal's Fermi level. Our marks are 25% with nine right signs in ten for each of the first two groups, and 0.5 eV for the third. By those, the first misses. Without GeO₂'s values, whose miss led us to change Ge's PAW file, the first group was 0.29 eV (26.6%) off, and the first misses. 49 more measured values have no calculated one. A measured peak's assignment to a bonding is itself often inferred, and some were measured on another shell, as Ga's and Ge's 3d. As a test of the frozen core, HSE06's shifts between gas molecules were set against all-electron ΔSCF in PySCF: Zr 3d was, in one shift, 0.09 eV (4%) too large. Each value is one atom's, in one small model, and atoms of one bonding differ by a few tenths of an eV in a glass. The core is frozen but for the hole."}], "members": [{"member": "100%: a vacancy of O (built at O71), 0.3 Å into the amorphous ZrO₂ from interface 1: Zr19, 2.0 Å from the defect's centre, with bonds to five O", "note": "With the defect in charge +2, O209 lies 1.7 Å from its own site in the clean stack; 4 bonds beyond the defect's own atoms have formed or broken, so the changes include a rearrangement of the stack. "}, {"member": "50%: a vacancy of O (built at O71), 0.3 Å into the amorphous Hf₀.₅Zr₀.₅O₂ from interface 1: Zr19, 2.0 Å from the defect's centre, with bonds to five O", "note": "With the defect in charge +2, O209 lies 1.7 Å from its own site in the clean stack; 4 bonds beyond the defect's own atoms have formed or broken, so the changes include a rearrangement of the stack. ", "HSE06": 1.08, "r²SCAN": 1.02}]}, {"quantity": "the change that the defect makes in an atom's Zr 3d binding energy, in eV, with the defect in charge 0", "methods_and_checks": [{"for": ["100%: a vacancy of O (built at O71), 0.3 Å into the amorphous ZrO₂ from interface 1: Zr19, 2.0 Å from the defect's centre, with bonds to five O and one Si"], "about": "XPS binding energies by ΔSCF in VASP 6.6.1, with plane waves to 420 eV and PAW potentials, in the screened hybrid HSE06, the meta-GGA r²SCAN and the GGA PBEsol, each self-consistent. A binding energy is the total energy with one core electron taken from one atom, less the ground state's, with the atoms held. The valence electrons relax about the hole. The hole is spherical and has no spin, and the other core electrons are frozen, so there are no multiplets, spin–orbit splittings, satellites or widths. The structures were relaxed beforehand in our DFT code's HSE06. The runs have the one k-point (¼, ¼, ¼). The electron leaves the cell, and the hole's periodic images are removed by this study's own solution of Komsa and Pasquarello's model, with the layers' calculated optical permittivities. That leaves a lone hole at its nearest interface, with the thick layer on each side going on for ever, and with any layer of under 8.5 Å between them as it is. No layer has free carriers. The defect has the lowest form that a search found near its site, from starts that were built by rule or proposed by learned potentials. It's named as it was built, and its bonds show what it became. Only a few of the added and near atoms have a hole. Most near ones were picked for a bond to an added atom or for the largest change of their potential in our DFT code, so they aren't typical. Each charge has the spin that a search for lower electronic states found in our DFT code, and keeps it with the hole. Of the charges that stayed at the defect, those given are up to three that HSE06 has lowest as the Fermi level crosses the gap of amorphous ZrO₂, with the one at its top, and the neutral one of a bare O vacancy. None under −4 was tried, and those over +4 only for some impurities and added protons. The defect's own images are removed by that model too, with static permittivities, and its cell is lined up with the clean stack at the far atoms. Each binding energy is calculated as a difference from the same line in a gas. A shift uses no measured value. The valence edge of amorphous ZrO₂ is its bulk's, at the layer's middle in the clean stack, in each functional's own bands, and a crystal's includes spin–orbit coupling. Its distance from this cell's last filled level is our DFT code's, with r²SCAN's for PBEsol. A measurement from the Fermi level is higher by that level's height over the edge. Against measurements, this study's HSE06 values (r²SCAN's at metals) were off on average by 0.32 eV (28.4%) in 55 shifts of atoms at interfaces or defects (with the right sign in 50 of the 51 of 0.3 eV or more), 0.33 eV (12.1%) in 16 shifts between layers (with the right sign in 16 of the 16 of 0.3 eV or more) and 0.42 eV (42% of a typical shift of 1 eV) in 38 lines counted from another element's or from a metal's Fermi level. Our marks are 25% with nine right signs in ten for each of the first two groups, and 0.5 eV for the third. By those, the first misses. Without GeO₂'s values, whose miss led us to change Ge's PAW file, the first group was 0.29 eV (26.6%) off, and the first misses. 49 more measured values have no calculated one. A measured peak's assignment to a bonding is itself often inferred, and some were measured on another shell, as Ga's and Ge's 3d. As a test of the frozen core, HSE06's shifts between gas molecules were set against all-electron ΔSCF in PySCF: Zr 3d was, in one shift, 0.09 eV (4%) too large. Each value is one atom's, in one small model, and atoms of one bonding differ by a few tenths of an eV in a glass. The core is frozen but for the hole."}, {"for": ["50%: a vacancy of O (built at O71), 0.3 Å into the amorphous Hf₀.₅Zr₀.₅O₂ from interface 1: Zr19, 2.0 Å from the defect's centre, with bonds to five O and one Si"], "about": "XPS binding energies by ΔSCF in VASP 6.6.1, with plane waves to 420 eV and PAW potentials, in the screened hybrid HSE06, the meta-GGA r²SCAN and the GGA PBEsol, each self-consistent. A binding energy is the total energy with one core electron taken from one atom, less the ground state's, with the atoms held. The valence electrons relax about the hole. The hole is spherical and has no spin, and the other core electrons are frozen, so there are no multiplets, spin–orbit splittings, satellites or widths. The structures were relaxed beforehand in our DFT code's HSE06. The runs have the one k-point (¼, ¼, ¼). The electron leaves the cell, and the hole's periodic images are removed by this study's own solution of Komsa and Pasquarello's model, with the layers' calculated optical permittivities. That leaves a lone hole at its nearest interface, with the thick layer on each side going on for ever, and with any layer of under 8.5 Å between them as it is. No layer has free carriers. The defect has the lowest form that a search found near its site, from starts that were built by rule or proposed by learned potentials. It's named as it was built, and its bonds show what it became. Only a few of the added and near atoms have a hole. Most near ones were picked for a bond to an added atom or for the largest change of their potential in our DFT code, so they aren't typical. Each charge has the spin that a search for lower electronic states found in our DFT code, and keeps it with the hole. Of the charges that stayed at the defect, those given are up to three that HSE06 has lowest as the Fermi level crosses the gap of amorphous Hf₀.₅Zr₀.₅O₂, with the one at its top, and the neutral one of a bare O vacancy. None under −4 was tried, and those over +4 only for some impurities and added protons. The defect's own images are removed by that model too, with static permittivities, and its cell is lined up with the clean stack at the far atoms. Each binding energy is calculated as a difference from the same line in a gas. A shift uses no measured value. The valence edge of amorphous Hf₀.₅Zr₀.₅O₂ is its bulk's, at the layer's middle in the clean stack, in each functional's own bands, and a crystal's includes spin–orbit coupling. Its distance from this cell's last filled level is our DFT code's, with r²SCAN's for PBEsol. A measurement from the Fermi level is higher by that level's height over the edge. Against measurements, this study's HSE06 values (r²SCAN's at metals) were off on average by 0.32 eV (28.4%) in 55 shifts of atoms at interfaces or defects (with the right sign in 50 of the 51 of 0.3 eV or more), 0.33 eV (12.1%) in 16 shifts between layers (with the right sign in 16 of the 16 of 0.3 eV or more) and 0.42 eV (42% of a typical shift of 1 eV) in 38 lines counted from another element's or from a metal's Fermi level. Our marks are 25% with nine right signs in ten for each of the first two groups, and 0.5 eV for the third. By those, the first misses. Without GeO₂'s values, whose miss led us to change Ge's PAW file, the first group was 0.29 eV (26.6%) off, and the first misses. 49 more measured values have no calculated one. A measured peak's assignment to a bonding is itself often inferred, and some were measured on another shell, as Ga's and Ge's 3d. As a test of the frozen core, HSE06's shifts between gas molecules were set against all-electron ΔSCF in PySCF: Zr 3d was, in one shift, 0.09 eV (4%) too large. Each value is one atom's, in one small model, and atoms of one bonding differ by a few tenths of an eV in a glass. The core is frozen but for the hole."}], "members": [{"member": "100%: a vacancy of O (built at O71), 0.3 Å into the amorphous ZrO₂ from interface 1: Zr19, 2.0 Å from the defect's centre, with bonds to five O and one Si", "HSE06": -0.32, "r²SCAN": -0.3, "PBEsol": -0.25}, {"member": "50%: a vacancy of O (built at O71), 0.3 Å into the amorphous Hf₀.₅Zr₀.₅O₂ from interface 1: Zr19, 2.0 Å from the defect's centre, with bonds to five O and one Si", "HSE06": -0.32, "r²SCAN": -0.29, "PBEsol": -0.25}], "agreement": {"margin": 0.1, "all methods": {"on_each_member's_sign": {"agree": 2, "disagree": 0}, "on_each_pair's_order": {"agree": 0, "disagree": 0, "too_close_to_tell": 1}}, "r²SCAN against HSE06": {"on_each_member's_sign": {"agree": 2, "disagree": 0}, "on_each_pair's_order": {"agree": 0, "disagree": 0, "too_close_to_tell": 1}, "mean_difference": 0.025, "mean_absolute_difference_as_percent_of_the_mean_size": 7.8, "mean_absolute_difference_in_changes_between_members_as_percent_of_their_mean_size": null}, "PBEsol against HSE06": {"on_each_member's_sign": {"agree": 2, "disagree": 0}, "on_each_pair's_order": {"agree": 0, "disagree": 0, "too_close_to_tell": 1}, "mean_difference": 0.07, "mean_absolute_difference_as_percent_of_the_mean_size": 21.9, "mean_absolute_difference_in_changes_between_members_as_percent_of_their_mean_size": null}}}]}